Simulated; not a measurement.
{"formula": "Ba2HfVO6", "space_group": "I4/mmm", "property": "band gap and magnetic moments under pressure", "method": {"name": "r²SCAN+U (U = 1 eV on V), from cells of slightly less and more volume with the shape and atoms relaxed, at 0 K", "program": "dft", "known_error": "In our tests of r²SCAN on nine mostly stiff crystals without moments, the gap's dE/d ln V was on average 1.0 eV from the measured one and its dE/dP 7 meV per GPa, though a soft crystal's error per GPa can be many times that, and those tests say nothing of a magnet's slopes."}, "notes": ["The slopes leave out spin–orbit coupling, which can change them.", "The remaining notes are on the crystal's structure and ground state.", "r²SCAN+U can choose the wrong magnetic order, or give one to a crystal that really has none.", "A U can give moments to a compound with one d electron that really has none, as it does the metal SrVO₃, and VO₂, whose ions really pair."], "caution": "The crystal's structure or ground state is in some doubt; see the notes after the results.", "values": {"gap_slope_with_pressure_meV_per_GPa": -16.1, "gap_slope_with_log_volume_eV": 2.73, "least_direct_gap_slope_with_log_volume_eV": 2.73, "log_moment_slope_with_log_volume": 0.63, "hydrostatic_bulk_modulus_GPa": 170}, "structure": {"cell": {"a": 5.791, "c": 7.991}, "sites": [["Ba", "4d", 0, 0.5, 0.25], ["Hf", "2a", 0, 0, 0], ["V", "2b", 0, 0, 0.5], ["O", "4e", 0, 0, 0.2649], ["O", "8h", 0.2538, 0.2538, 0]], "relaxed_in": "r²SCAN+U (U = 1 eV on V)", "starting_structure": "a calculated one from the Alexandria database"}, "ground_state": {"method": "r²SCAN+U", "program": "dft", "energy_above_hull_meV_per_atom": 45, "band_gap_eV": 0.83, "band_gap_with_spin_orbit_eV": 0.82, "magnetic_order": "antiferromagnetic"}, "notes_on_the_results": {"notes": ["With 2% less and more volume (steps of 0.02 in ln V), and the shape and atoms relaxed, in the same magnetic order, the pressure changes by +3.56 and −3.23 GPa, which is a bulk modulus of 170 GPa. Each 1% of volume changes a by 0.37% and c by 0.26%.", "The r²SCAN+U gap changes by −54 meV when squeezed and by +55 meV when stretched, so dE/d ln V is 2.73 eV and dE/dP is −16.1 meV per GPa.", "The gap stays direct, so the least direct gap has nearly the same slope.", "The integral of the spin density's size, which is 0.12 μB per atom, changes by −1.22% when squeezed and by +1.31% when stretched, so d ln m/d ln V is 0.63.", "The remaining notes are on the crystal's structure and ground state.", "The lowest calculated mixture of competing phases rests on the fitted energy of V, with which that metal's compounds are usually off by 0.1 eV for each of its atoms, and seldom by over 0.3. Alloys and other metal-rich compounds of V are left out in r²SCAN+U, and one of them might lower the mixture."]}, "run_times": {"this_property": ["r²SCAN+U relaxation in a fixed cell, 6 runs (20 atoms, 150 k-points, spin-polarised): from 22 s (2 steps) to 46 s (3 steps) on 16 vCPUs (AMD EPYC), summing to 3.4 min.", "r²SCAN+U single point with band energies, 3 runs (20 atoms, 150 k-points, bands at 42 k-points, spin-polarised): 25 to 26 s each on 16 vCPUs (AMD EPYC), summing to 76 s.", "Together these used 75 vCPU-minutes."]}}